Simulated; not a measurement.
{"formula": "Pb2InI5", "space_group": "I4/mcm", "property": "infrared spectrum", "method": {"name": "r²SCAN+rVV10, from the harmonic vibrations at Γ and the Born charges, with the response to a field in r²SCAN", "program": "dft", "known_error": "In our tests of r²SCAN on 200 measured infrared and Raman lines of 41 crystals, half of the frequencies were within 1.6% and nine in ten within 7%, soft ones worst, but no intensity was compared with a measurement."}, "notes": ["By symmetry, the optical modes are 3A1g + 2B1g + 3B2g + 5Eg, seen in Raman spectra alone; 4A2u + 7Eu, seen in infrared spectra alone; and 2A1u + 3A2g + 3B1u + B2u, seen in neither.", "Only a few kinds of bond are examined in naming a mode's motion, so it may also stretch others.", "The lines are at their harmonic, transverse frequencies. Stability away from Γ wasn't calculated. Intensities are areas, averaged over directions and for a mole of the formula as it's written. A relative one has the largest as 100, and is null where symmetry forbids the line. Brackets give the direction of the field that is absorbed. Only the main shares of the kinetic energy are given.", "The values leave out spin–orbit coupling.", "The remaining notes are on the crystal's structure and ground state.", "Without spin–orbit coupling, the gap in r²SCAN+rVV10 of a halide of Tl or Pb is typically about 10% too narrow.", "With spin–orbit coupling a gap in r²SCAN+rVV10 is usually too narrow, so it needn't be nearer the real one than the gap without."], "caution": "Some of these results are doubtful; see the notes after them.", "values": {"infrared_active_lines": 11, "strongest_line_cm-1": 10, "its_intensity_km_per_mol": 565, "total_intensity_km_per_mol": 1163, "highest_polar_longitudinal_frequency_cm-1": 120, "lines": [{"frequency_cm-1": 10, "symmetry": "Eu (⊥ c)", "relative_intensity": 100, "raman_active": false, "kinetic_energy": "In 54%, I 34%"}, {"frequency_cm-1": 15, "symmetry": "A2u (∥ c)", "relative_intensity": 29, "raman_active": false, "kinetic_energy": "In 78%, I 21%"}, {"frequency_cm-1": 17, "symmetry": "Eg", "relative_intensity": null, "raman_active": true, "kinetic_energy": "In 57%, Pb 39%"}, {"frequency_cm-1": 23, "symmetry": "A2g", "relative_intensity": null, "raman_active": false, "kinetic_energy": "In 94%"}, {"frequency_cm-1": 26, "symmetry": "B1u", "relative_intensity": null, "raman_active": false, "kinetic_energy": "Pb 93%", "motion": "stretches Pb–I"}, {"frequency_cm-1": 26, "symmetry": "A1u", "relative_intensity": null, "raman_active": false, "kinetic_energy": "I 100%"}, {"frequency_cm-1": 27, "symmetry": "Eu (⊥ c)", "relative_intensity": 33, "raman_active": false, "kinetic_energy": "Pb 45%, In 33%, I 22%", "motion": "stretches Pb–I"}, {"frequency_cm-1": 39, "symmetry": "Eg", "relative_intensity": null, "raman_active": true, "kinetic_energy": "Pb 43%, In 38%, I 18%"}, {"frequency_cm-1": 40, "symmetry": "Eu (⊥ c)", "relative_intensity": 0, "raman_active": false, "kinetic_energy": "Pb 78%, I 19%", "motion": "stretches Pb–I"}, {"frequency_cm-1": 41, "symmetry": "B1g", "relative_intensity": null, "raman_active": true, "kinetic_energy": "Pb 99%", "motion": "stretches Pb–I"}, {"frequency_cm-1": 50, "symmetry": "A1g", "relative_intensity": null, "raman_active": true, "kinetic_energy": "Pb 87%"}, {"frequency_cm-1": 52, "symmetry": "A2g", "relative_intensity": null, "raman_active": false, "kinetic_energy": "I 78%, Pb 22%", "motion": "stretches Pb–I"}, {"frequency_cm-1": 52, "symmetry": "B1u", "relative_intensity": null, "raman_active": false, "kinetic_energy": "I 98%"}, {"frequency_cm-1": 53, "symmetry": "Eu (⊥ c)", "relative_intensity": 8, "raman_active": false, "kinetic_energy": "I 91%"}, {"frequency_cm-1": 56, "symmetry": "Eg", "relative_intensity": null, "raman_active": true, "kinetic_energy": "I 98%"}, {"frequency_cm-1": 56, "symmetry": "A2u (∥ c)", "relative_intensity": 0, "raman_active": false, "kinetic_energy": "I 92%"}, {"frequency_cm-1": 57, "symmetry": "B2u", "relative_intensity": null, "raman_active": false, "kinetic_energy": "I 100%"}, {"frequency_cm-1": 60, "symmetry": "B2g", "relative_intensity": null, "raman_active": true, "kinetic_energy": "Pb 58%, I 42%"}, {"frequency_cm-1": 60, "symmetry": "B1g", "relative_intensity": null, "raman_active": true, "kinetic_energy": "I 99%"}, {"frequency_cm-1": 63, "symmetry": "Eg", "relative_intensity": null, "raman_active": true, "kinetic_energy": "I 98%"}, {"frequency_cm-1": 66, "symmetry": "A2u (∥ c)", "relative_intensity": 7, "raman_active": false, "kinetic_energy": "I 63%, Pb 28%", "motion": "stretches Pb–I"}, {"frequency_cm-1": 72, "symmetry": "A2g", "relative_intensity": null, "raman_active": false, "kinetic_energy": "Pb 74%, I 20%"}, {"frequency_cm-1": 77, "symmetry": "Eu (⊥ c)", "relative_intensity": 10, "raman_active": false, "kinetic_energy": "I 91%", "motion": "stretches Pb–I"}, {"frequency_cm-1": 78, "symmetry": "A1g", "relative_intensity": null, "raman_active": true, "kinetic_energy": "I 94%", "motion": "stretches Pb–I"}, {"frequency_cm-1": 82, "symmetry": "B2g", "relative_intensity": null, "raman_active": true, "kinetic_energy": "I 94%", "motion": "stretches Pb–I"}, {"frequency_cm-1": 82, "symmetry": "A1u", "relative_intensity": null, "raman_active": false, "kinetic_energy": "I 100%"}, {"frequency_cm-1": 91, "symmetry": "Eg", "relative_intensity": null, "raman_active": true, "kinetic_energy": "I 82%, Pb 16%", "motion": "stretches Pb–I"}, {"frequency_cm-1": 93, "symmetry": "Eu (⊥ c)", "relative_intensity": 0, "raman_active": false, "kinetic_energy": "I 93%", "motion": "stretches Pb–I"}, {"frequency_cm-1": 97, "symmetry": "B1u", "relative_intensity": null, "raman_active": false, "kinetic_energy": "I 95%"}, {"frequency_cm-1": 105, "symmetry": "A1g", "relative_intensity": null, "raman_active": true, "kinetic_energy": "I 93%"}, {"frequency_cm-1": 107, "symmetry": "Eu (⊥ c)", "relative_intensity": 5, "raman_active": false, "kinetic_energy": "I 95%", "motion": "stretches Pb–I"}, {"frequency_cm-1": 107, "symmetry": "A2u (∥ c)", "relative_intensity": 12, "raman_active": false, "kinetic_energy": "I 69%, Pb 29%", "motion": "stretches Pb–I"}, {"frequency_cm-1": 114, "symmetry": "B2g", "relative_intensity": null, "raman_active": true, "kinetic_energy": "I 65%, Pb 35%", "motion": "stretches Pb–I"}]}, "structure": {"cell": {"a": 8.856, "c": 15.089}, "sites": [["Pb", "8h", 0.1605, 0.6605, 0], ["In", "4a", 0, 0, 0.25], ["I", "4c", 0, 0, 0], ["I", "16l", 0.1565, 0.6565, 0.3575]], "relaxed_in": "r²SCAN+rVV10", "starting_structure": "a calculated one from the Materials Project"}, "ground_state": {"method": "r²SCAN+rVV10", "program": "dft", "energy_above_hull_meV_per_atom": 16, "magnetic_order": "none"}, "notes_on_the_results": {"notes": ["The Born charges, as means over directions and each element's atoms, are 3.98 for Pb, 2.57 for In and −2.11 for I. A line's dipole needn't follow from the mean Born charges, since their principal values run from 2.95 to 4.65 for Pb and from −3.05 to −1.37 for I.", "The polar mode at 10 cm⁻¹ is so soft that a small error in the forces would move it far.", "The lowest vibration at Γ, at 10 cm⁻¹, is too near zero to tell whether the crystal would distort."]}, "run_times": {"this_property": ["r²SCAN+rVV10 finite-difference Γ-point phonons with their ground state (16 atoms, 3×3×3 k-mesh): 64 s on 16 vCPUs (AMD EPYC).", "r²SCAN DFPT permittivity and Born charges with their ground state (16 atoms, 3×3×3 k-mesh, further k-points of its own for the field's response): 44 s on 16 vCPUs (AMD EPYC).", "Together these used 29 vCPU-minutes."]}}